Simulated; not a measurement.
{"formula": "Tl2SiS3", "space_group": "P-1", "property": "point defect", "of": {"defect": "interstitial S"}, "method": {"name": "r²SCAN+rVV10 supercell at one k-point, searched from several starting structures in PBEsol, corrected for its size, and set against HSE06's band edges", "program": "VASP 6.6.1, with our DFT code for the band edges and the permittivity, and pydefect 0.10.1 for the correction"}, "notes": ["Charges from +2 to −2 were calculated, in a supercell of 48 atoms whose images lie 10.7 Å apart. There, at one mean-value k-point, away from Γ, VASP relaxed 16 defect structures with PBEsol, and then, with r²SCAN+rVV10, the best at each charge that the defect held. A relaxation stops, often at its first step in the second functional, once it is predicted to gain under 4 meV more in the first or 8 meV in the second, and that gain is counted. One that runs out of steps may have up to 50 meV left. The size correction (after Kumagai and Oba) uses a static permittivity of 12 to 22 by axis.", "Each charge's spin was chosen at a k-point that splits degenerate levels, and in PBEsol unless another came close there, so a higher one may be the true one. Only its likeliest places were calculated, so a lower one may have been missed. Only the nearest neighbours are listed, so longer bonds may be left out.", "The remaining notes are on the crystal's structure and ground state.", "The gap in r²SCAN+rVV10 is typically 20 to 30% too narrow, by our tests.", "With spin–orbit coupling a gap in r²SCAN+rVV10 is usually too narrow, so it needn't be nearer the real one than the gap without."], "caution": "Some of these results are doubtful; see the notes after them.", "values": {"stable_charges": null, "transition_levels": null, "formation_energy_with_fermi_level_at_valence_band_top_eV": null, "formation_energy_with_fermi_level_in_mid_gap_eV": null}, "structure": {"cell": {"a": 6.549, "b": 6.681, "c": 8.328, "alpha": 68.2, "beta": 90.86, "gamma": 68.52}, "sites": [["Tl", "2i", 0.0592, 0.1115, 0.1713], ["Tl", "2i", 0.3112, 0.2574, 0.6098], ["Si", "2i", 0.4538, 0.4318, 0.1789], ["S", "2i", 0.1277, 0.5076, 0.2269], ["S", "2i", 0.2996, 0.7474, 0.5977], ["S", "2i", 0.479, 0.7511, 0.9962]], "relaxed_in": "r²SCAN+rVV10", "starting_structure": "a calculated one from the Materials Project"}, "ground_state": {"method": "r²SCAN+rVV10", "program": "our DFT code", "energy_above_hull_meV_per_atom": 0, "magnetic_order": "none"}, "notes_on_the_results": {"notes": ["The band edges are HSE06's, by our DFT code, 2.6 eV apart. Aligned by the mean electrostatic potential, HSE06's valence-band top lies 0.21 eV below r²SCAN+rVV10's, and its conduction-band bottom 0.18 eV above r²SCAN+rVV10's, whose gap is 2.25 eV with the supercell's settings. These values leave out spin–orbit coupling, which narrows the ground state's gap by 0.13 eV. Unless it is said below, a deep level stays put while those edges move, so its depth changes by that edge's shift.", "The defect's levels aren't settled, since at a charge of −2 the whole cell rearranged. Started from the same rearrangement, the perfect supercell gains nothing that matters in PBEsol, so the rearrangement is the defect's own, and reaches too far for this cell.", "The study goes on without counting those runs of the defect, so none of the numbers below is settled. That leaves no calculated state at a charge of −2, though one there may be stable. It may lie far lower, so any formation energy below may be far too high, and any charge beyond those that were calculated is a guess. As the Fermi level rises through the gap, the defect's charge goes from +2 to +1, then 0. (+2/+1) lies 0.26 eV above the valence-band top and 2.38 eV below the conduction-band bottom. (+1/0) lies 0.39 eV above the valence-band top and 2.25 eV below the conduction-band bottom.", "At a charge of 0, it has 1 S at 2.06 Å, and one S atom has moved 0.7 Å away from it. At a charge of +1, with one unpaired electron and 57% of the atoms' spin on two S and one Tl, it has 1 S at 2.03 Å. At a charge of +2, it has 1 S at 2.05 Å.", "Formation energy, not settled: 0.85 eV with the Fermi level in mid-gap (0.20 eV at the valence-band top and 0.85 eV at the conduction-band bottom), under the conditions of growth that favour the defect most, with a chemical potential, counted from the element at 0 K, of 0.00 eV for S, in equilibrium with elemental S. Under the conditions that favour it least, it costs 1.33 eV more.", "At a charge of +1 the defect can capture an electron from the conduction-band bottom, which frees 2.25 eV. Its luminescence isn't settled, since its levels aren't, so these numbers are only for information. The atoms then move, by 5.3 amu^½ Å in mass-weighted distance, and give 0.39 eV to phonons, so the emission peaks at 1.86 eV. Of that relaxation, 0.16 eV is the correction for the cell's size, mostly for the ions' polarisation beyond it. The motion and its forces are only those within the cell. By the forces that set off that motion, the phonons' mean energy is 28 meV, and so the Huang–Rhys factor is 14. That makes the band 0.25 eV wide at half its height in the cold, and 0.35 eV at 300 K. The two states' parabolas cross 2.2 eV up, which is the classical barrier to capture without light. Any error in HSE06's gap passes into these energies.", "At a charge of −2 at least one starting structure didn't settle, or rearranged the whole cell, and is left out. That near the valence-band top, and at so high a charge, (+2/+1) may not lie in the gap at all, given the error of the correction for the cell's size.", "These further numbers aren't settled. A state at a charge of −2 isn't counted, since the whole cell rearranged. If it is counted, then by r²SCAN+rVV10's own states, at +2, +1, 0 and −2, (0/−2) lies 1.12 eV below the conduction-band bottom.", "The remaining notes are on the crystal's structure and ground state.", "Learned potentials relaxed some other structures of this formula and put them higher, and DFT didn't calculate them, so one may still be lower."], "on_the_method": {"known_error": "This sort of defect wasn't checked systematically, but donors' levels deeper than 0.1 eV were 0.4 eV from measured ones on average, and anion vacancies' 0.6 eV; formation energies were 0.5 eV off for Schottky and Frenkel pairs, nearly all in halides, and a like calculation of neutral oxygen vacancies was 0.8 eV off."}}, "run_times": {"this_property": ["Our DFT code, r²SCAN single point (12 atoms, 36 k-points): 9 s on 4 vCPUs (AMD EPYC).", "Our DFT code, r²SCAN single point (12 atoms, 120 k-points): 8 s on 16 vCPUs (AMD EPYC).", "Our DFT code, r²SCAN single point with band energies, 2 runs (12 atoms, 36 k-points): 6 s (bands at 53 k-points) and 10 s (bands at 102 k-points) on 16 vCPUs (AMD EPYC).", "Our DFT code, r²SCAN single point with band energies, 2 runs (12 atoms, 36 k-points): 12 s (bands at 15 k-points) and 16 s (bands at 30 k-points) on 4 vCPUs (AMD EPYC).", "Our DFT code, HSE06 single point with band energies (12 atoms, 36 k-points, bands at 4 k-points): 2.4 min on 16 vCPUs (AMD EPYC).", "Our DFT code, r²SCAN single point with band energies (12 atoms, 60 k-points, bands at 4 k-points): 11 s on 4 vCPUs (AMD EPYC).", "Our DFT code, r²SCAN DFPT Γ-point phonons, permittivity and Born charges with their ground state (12 atoms, 48 k-points, further k-points of its own for the field's response): 44 s on 16 vCPUs (AMD EPYC).", "Our DFT code, r²SCAN DFPT Γ-point phonons with their ground state (12 atoms, 210 k-points): 83 s on 16 vCPUs (AMD EPYC).", "pydefect, finite-size charge corrections, 16 runs: 2 to 3 s each on 4 vCPUs (AMD EPYC), summing to 43 s.", "Its runs, timed or not, include those on the perfect crystal, and any on an element, but not those behind its hull of competing phases."]}}